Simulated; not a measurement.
{"material": "monolayer InSe on Os(10-10)", "family": "contacts to monolayer semiconductors", "design": {"channel": "InSe", "contact": "Os", "face": "(10-10)"}, "system": "monolayer InSe on Os(10-10)", "channel": "InSe", "contact": "Os", "contact_structure": "hcp", "contact_face": "(10-10)", "method": "One unstrained sheet on a slab of the contact, relaxed in r²SCAN+rVV10 by our DFT code, with 0.1 eV of Gaussian smearing, from a structure that the learned potential PET-MAD had chosen and relaxed. The free sheet's HSE06 band edges, with spin–orbit shifts from r²SCAN in VASP, are placed by the electrostatic potential at the sheet's innermost atoms. The values are the cells' weighted mean.", "check_against_measurements": {"summary": "Against published spectra of 18 monolayers on clean conductors (such as those of Bruix et al.), hole barriers were 0.20 eV off (root mean square, and 0.64 at worst), and the change from one channel to another 0.13 eV off, while three monolayer transistors' electron barriers (Xing et al. and Liu et al.) were 0.16 to 0.63 eV under the calculated ones. The change from one contact to another is much less sure: in those spectra it was 0.23 eV off, no better than predicting no change (0.20), and in devices, mostly of thicker flakes that were calculated as one sheet, it was 0.34 eV off against 0.42, a gain that rests on one laboratory's series, with only 5 of 14 large calculated changes measured at half their size or more. One more measured contact gave no result, as its relaxation didn't settle. A later comparison, with one spectrum each of MoSSe, WSSe, PtTe₂, phosphorene, arsenene and PbI₂ (such as that of Sakano et al.), was worse: their hole barriers were 0.38 eV off (0.73 for phosphorene), and a change of channel 0.41 eV, against 0.73 for predicting none. Beyond those, only the dichalcogenides of Mo and W, PtSe₂, InSe and GaSe were compared. The other properties, the metallic compounds and most of the other contacts weren't.", "properties": {"electron barrier": {"bar": "missed, with an error of 0.23 eV in a change of contact in spectra, against 0.20 for predicting no change, though it met the bar in devices and, over all the spectra, for a change of channel", "least_change_taken_as_resolved": "0.45 eV"}, "hole barrier": {"bar": "missed, with an error of 0.23 eV in a change of contact in spectra, against 0.20 for predicting no change, though it met the bar in devices and, over all the spectra, for a change of channel", "least_change_taken_as_resolved": "0.45 eV"}}, "failed": {"a barrier's change between two contacts, against spectra": "an error in a change of 0.23 eV, against a bar of 0.40 and 0.20 for predicting no change, though it beat that against devices"}}, "limits": "This is an ideal, clean and static contact to an undoped sheet, unlike a metal that is evaporated straight onto one. The free sheet's edges are moved rigidly, which leaves out the contact's screening of the gap and the mixing of their states. Barriers read from transistors can be far lower. Only pure Fe, Co and Ni have spin, and no charge density wave is looked for, though a contact's free top layer can relax into one. The sheet can shift one thin slab's work function by up to about 0.3 eV.", "caution": "Some of these results are doubtful; see the notes after them.", "definitions": "The electron barrier is the sheet's conduction edge less the Fermi level, and the hole barrier the Fermi level less its valence edge. The spacing is between the two facing planes of atoms. The work of separation parts the two without letting either relax.", "free_sheet": {"structure": "GaSe type", "lattice_A": [4.007, 4.007], "ionisation_energy_eV": 6.473, "electron_affinity_eV": 4.061}, "values": {"electron_barrier_eV": 0.922, "hole_barrier_eV": 1.49, "work_function_of_slab_underside_eV": 5.124, "vacuum_level_change_on_adding_sheet_eV": -0.066, "rigid_work_of_separation_J_per_m2": 3.499, "spacing_between_outer_planes_A": 1.929}, "cells": [{"contact_thickness": "8 planes", "contact_strains": [0.0384, -0.0042], "area_A2": 97.34, "weight": 0.5, "values": {"electron_barrier_eV": 0.924, "hole_barrier_eV": 1.488, "work_function_of_slab_underside_eV": 5.131, "vacuum_level_change_on_adding_sheet_eV": -0.068, "rigid_work_of_separation_J_per_m2": 3.513, "spacing_between_outer_planes_A": 1.93}, "largest_force_eV_per_A": 0.029, "structure_from_learned_potential": {"cell_A": [[0.0, 6.941, 0.0], [-14.025, -3.47, 0.0], [0.0, 0.0, 29.54]], "symbols": ["In", "In", "Se", "Se", "In", "In", "Se", "Se", "In", "In", "Se", "Se", "In", "In", "Se", "Se", "In", "In", "Se", "Se", "In", "In", "Se", "Se", "In", "In", "Se", "Se", "Os", "Os", "Os", "Os", "Os", "Os", "Os", "Os", "Os", "Os", "Os", "Os", "Os", "Os", "Os", "Os", "Os", "Os", "Os", "Os", "Os", "Os", "Os", "Os", "Os", "Os", "Os", "Os", "Os", "Os", "Os", "Os", "Os", "Os", "Os", "Os", "Os", "Os", "Os", "Os", "Os", "Os", "Os", "Os", "Os", "Os", "Os", "Os", "Os", "Os", "Os", "Os", "Os", "Os", "Os", "Os", "Os", "Os", "Os", "Os", "Os", "Os", "Os", "Os"], "positions_A": [[-17.787, 2.955, 20.864], [-17.847, 2.99, 18.004], [-17.756, 5.226, 22.25], [-17.751, 5.488, 16.987], [-13.657, 2.95, 20.97], [-13.524, 2.764, 18.112], [-13.759, 5.164, 22.453], [-13.616, 5.079, 16.727], [-15.673, 6.35, 21.086], [-15.53, 6.248, 18.294], [-15.752, 8.756, 22.149], [-15.732, 8.594, 17.02], [-9.719, 2.943, 21.262], [-9.704, 2.892, 18.462], [-9.692, 5.265, 22.54], [-9.802, 5.162, 17.105], [-11.732, 6.39, 21.291], [-11.777, 6.229, 18.484], [-11.78, 8.748, 22.47], [-11.452, 8.424, 16.961], [-5.785, 2.96, 21.102], [-5.848, 3.076, 18.287], [-5.684, 5.303, 22.311], [-6.061, 5.38, 16.938], [-7.764, 6.484, 21.188], [-7.977, 6.578, 18.37], [-7.695, 8.758, 22.531], [-7.795, 8.886, 16.868], [-1.738, 4.787, 14.598], [-3.536, 2.585, 14.601], [0.003, 0.018, 14.57], [-8.719, 3.001, 14.645], [-5.258, 0.437, 14.536], [-10.576, 0.888, 14.64], [-6.97, -1.722, 14.611], [-12.288, -1.317, 14.587], [-13.165, 1.086, 13.893], [-0.898, 2.4, 13.881], [-11.377, 3.265, 13.898], [-6.123, 2.828, 13.892], [-2.63, 0.214, 13.898], [-7.916, 0.621, 13.894], [-4.364, 4.981, 13.893], [-9.639, -1.525, 13.915], [-0.877, 5.856, 12.354], [-2.63, 3.687, 12.354], [-13.148, -2.386, 12.354], [-7.889, 4.121, 12.354], [-4.383, 1.518, 12.354], [-9.642, 1.952, 12.354], [-6.136, -0.651, 12.354], [-11.395, -0.217, 12.354], [-12.272, 2.169, 11.59], [-14.025, 0.0, 11.59], [-10.519, -2.603, 11.59], [-5.259, 3.904, 11.59], [-1.753, 1.301, 11.59], [-7.012, 1.735, 11.59], [-3.506, -0.868, 11.59], [-8.766, -0.434, 11.59], [0.0, 6.941, 9.964], [-1.753, 4.772, 9.964], [-12.272, -1.301, 9.964], [-7.012, 5.205, 9.964], [-3.506, 2.603, 9.964], [-8.766, 3.036, 9.964], [-5.259, 0.434, 9.964], [-10.519, 0.868, 9.964], [-11.395, 3.253, 9.192], [-13.148, 1.084, 9.192], [-9.642, -1.518, 9.192], [-4.383, 4.988, 9.192], [-0.877, 2.386, 9.192], [-6.136, 2.82, 9.192], [-2.63, 0.217, 9.192], [-7.889, 0.651, 9.192], [-13.148, -2.386, 7.638], [-0.877, 5.856, 7.638], [-11.395, -0.217, 7.638], [-6.136, -0.651, 7.638], [-2.63, 3.687, 7.638], [-7.889, 4.121, 7.638], [-4.383, 1.518, 7.638], [-9.642, 1.952, 7.638], [-10.519, -2.603, 7.0], [-12.272, 2.169, 7.0], [-8.766, -0.434, 7.0], [-3.506, -0.868, 7.0], [-14.025, 0.0, 7.0], [-5.259, 3.904, 7.0], [-1.753, 1.301, 7.0], [-7.012, 1.735, 7.0]]}, "structure_after_dft": {"cell_A": [[0.0, 6.941, 0.0], [-14.025, -3.47, 0.0], [0.0, 0.0, 29.54]], "symbols": ["In", "In", "Se", "Se", "In", "In", "Se", "Se", "In", "In", "Se", "Se", "In", "In", "Se", "Se", "In", "In", "Se", "Se", "In", "In", "Se", "Se", "In", "In", "Se", "Se", "Os", "Os", "Os", "Os", "Os", "Os", "Os", "Os", "Os", "Os", "Os", "Os", "Os", "Os", "Os", "Os", "Os", "Os", "Os", "Os", "Os", "Os", "Os", "Os", "Os", "Os", "Os", "Os", "Os", "Os", "Os", "Os", "Os", "Os", "Os", "Os", "Os", "Os", "Os", "Os", "Os", "Os", "Os", "Os", "Os", "Os", "Os", "Os", "Os", "Os", "Os", "Os", "Os", "Os", "Os", "Os", "Os", "Os", "Os", "Os", "Os", "Os", "Os", "Os"], "positions_A": [[-16.875, 2.703, 21.304], [-17.903, 3.204, 18.673], [-16.678, 4.994, 22.654], [-17.815, 5.533, 17.123], [-12.948, 2.619, 20.067], [-13.14, 2.578, 17.161], [-12.714, 4.793, 21.592], [-14.24, 5.396, 16.261], [-14.898, 6.069, 21.046], [-15.787, 6.512, 18.452], [-14.585, 8.506, 21.947], [-15.876, 8.793, 17.166], [-8.578, 2.504, 20.958], [-8.285, 0.978, 18.56], [-9.033, 4.877, 21.95], [-8.748, 4.851, 16.365], [-10.748, 5.885, 20.128], [-11.22, 5.78, 17.263], [-10.948, 8.262, 21.32], [-10.538, 8.438, 17.084], [-4.8, 2.621, 21.53], [-5.793, 2.956, 18.86], [-4.663, 4.956, 22.839], [-5.124, 5.409, 16.253], [-6.664, 6.16, 21.557], [-6.69, 5.654, 18.78], [-6.916, 8.477, 22.814], [-7.026, 8.65, 16.059], [-1.761, 4.837, 14.686], [-3.489, 2.53, 14.68], [0.051, -0.019, 14.702], [-8.748, 3.031, 14.668], [-5.285, 0.42, 14.677], [-10.56, 0.935, 14.656], [-7.002, -1.737, 14.67], [-12.269, -1.286, 14.747], [-13.148, 1.091, 13.945], [-0.884, 2.416, 13.955], [-11.393, 3.277, 13.945], [-6.115, 2.82, 13.92], [-2.639, 0.207, 13.936], [-7.904, 0.644, 13.922], [-4.367, 4.96, 13.929], [-9.646, -1.5, 13.981], [-0.877, 5.856, 12.419], [-2.63, 3.687, 12.419], [-13.148, -2.386, 12.419], [-7.889, 4.121, 12.419], [-4.383, 1.518, 12.419], [-9.642, 1.952, 12.419], [-6.136, -0.651, 12.419], [-11.395, -0.217, 12.419], [-12.272, 2.169, 11.659], [-14.025, 0.0, 11.659], [-10.519, -2.603, 11.659], [-5.259, 3.904, 11.659], [-1.753, 1.301, 11.659], [-7.012, 1.735, 11.659], [-3.506, -0.868, 11.659], [-8.766, -0.434, 11.659], [0.0, 6.941, 10.032], [-1.753, 4.772, 10.032], [-12.272, -1.301, 10.032], [-7.012, 5.205, 10.032], [-3.506, 2.603, 10.032], [-8.766, 3.036, 10.032], [-5.259, 0.434, 10.032], [-10.519, 0.868, 10.032], [-11.395, 3.253, 9.263], [-13.148, 1.084, 9.263], [-9.642, -1.518, 9.263], [-4.383, 4.988, 9.263], [-0.877, 2.386, 9.263], [-6.136, 2.82, 9.263], [-2.63, 0.217, 9.263], [-7.889, 0.651, 9.263], [-13.148, -2.386, 7.708], [-0.877, 5.856, 7.708], [-11.395, -0.217, 7.708], [-6.136, -0.651, 7.708], [-2.63, 3.687, 7.708], [-7.889, 4.121, 7.708], [-4.383, 1.518, 7.708], [-9.642, 1.952, 7.708], [-10.519, -2.603, 7.079], [-12.272, 2.169, 7.079], [-8.766, -0.434, 7.079], [-3.506, -0.868, 7.079], [-14.025, 0.0, 7.079], [-5.259, 3.904, 7.079], [-1.753, 1.301, 7.079], [-7.012, 1.735, 7.079]]}}, {"contact_thickness": "10 planes", "contact_strains": [0.0384, -0.0042], "area_A2": 97.34, "weight": 0.5, "values": {"electron_barrier_eV": 0.92, "hole_barrier_eV": 1.492, "work_function_of_slab_underside_eV": 5.117, "vacuum_level_change_on_adding_sheet_eV": -0.065, "rigid_work_of_separation_J_per_m2": 3.485, "spacing_between_outer_planes_A": 1.928}, "largest_force_eV_per_A": 0.023, "structure_from_learned_potential": {"cell_A": [[0.0, 6.941, 0.0], [-14.025, -3.47, 0.0], [0.0, 0.0, 31.883]], "symbols": ["In", "In", "Se", "Se", "In", "In", "Se", "Se", "In", "In", "Se", "Se", "In", "In", "Se", "Se", "In", "In", "Se", "Se", "In", "In", "Se", "Se", "In", "In", "Se", "Se", "Os", "Os", "Os", "Os", "Os", "Os", "Os", "Os", "Os", "Os", "Os", "Os", "Os", "Os", "Os", "Os", "Os", "Os", "Os", "Os", "Os", "Os", "Os", "Os", "Os", "Os", "Os", "Os", "Os", "Os", "Os", "Os", "Os", "Os", "Os", "Os", "Os", "Os", "Os", "Os", "Os", "Os", "Os", "Os", "Os", "Os", "Os", "Os", "Os", "Os", "Os", "Os", "Os", "Os", "Os", "Os", "Os", "Os", "Os", "Os", "Os", "Os", "Os", "Os", "Os", "Os", "Os", "Os", "Os", "Os", "Os", "Os", "Os", "Os", "Os", "Os", "Os", "Os", "Os", "Os"], "positions_A": [[-24.532, 2.46, 23.448], [-24.343, 2.355, 20.654], [-24.625, 4.867, 24.514], [-24.511, 4.703, 19.376], [-20.598, 2.507, 23.616], [-20.607, 2.344, 20.808], [-20.629, 4.845, 24.84], [-20.279, 4.541, 19.301], [-22.516, 6.001, 23.367], [-22.325, 5.842, 20.508], [-22.609, 8.23, 24.818], [-22.44, 8.118, 19.059], [-16.615, 2.589, 23.542], [-16.801, 2.665, 20.721], [-16.543, 4.865, 24.883], [-16.621, 4.964, 19.214], [-18.577, 5.986, 23.622], [-18.526, 5.918, 20.819], [-18.56, 8.319, 24.875], [-18.626, 8.191, 19.459], [-12.618, 2.532, 23.191], [-12.637, 2.537, 20.326], [-12.583, 4.787, 24.606], [-12.532, 5.05, 19.336], [-14.627, 6.004, 23.457], [-14.672, 6.07, 20.641], [-14.529, 8.349, 24.658], [-14.887, 8.381, 19.306], [-1.709, 4.784, 16.965], [-3.471, 2.573, 16.997], [0.007, -0.001, 16.891], [-8.756, 3.05, 16.925], [-5.323, 0.458, 16.993], [-10.501, 0.884, 16.957], [-7.029, -1.751, 16.944], [-12.303, -1.321, 16.955], [-13.131, 1.075, 16.251], [-0.867, 2.392, 16.247], [-11.393, 3.25, 16.252], [-6.116, 2.836, 16.251], [-2.652, 0.19, 16.248], [-7.907, 0.651, 16.245], [-4.379, 4.989, 16.269], [-9.664, -1.504, 16.234], [-0.877, 5.856, 14.71], [-2.63, 3.687, 14.71], [-13.148, -2.386, 14.71], [-7.889, 4.121, 14.71], [-4.383, 1.518, 14.71], [-9.642, 1.952, 14.71], [-6.136, -0.651, 14.71], [-11.395, -0.217, 14.71], [-12.272, 2.169, 13.935], [-14.025, 0.0, 13.935], [-10.519, -2.603, 13.935], [-5.259, 3.904, 13.935], [-1.753, 1.301, 13.935], [-7.012, 1.735, 13.935], [-3.506, -0.868, 13.935], [-8.766, -0.434, 13.935], [0.0, 6.941, 12.334], [-1.753, 4.772, 12.334], [-12.272, -1.301, 12.334], [-7.012, 5.205, 12.334], [-3.506, 2.603, 12.334], [-8.766, 3.036, 12.334], [-5.259, 0.434, 12.334], [-10.519, 0.868, 12.334], [-11.395, 3.253, 11.572], [-13.148, 1.084, 11.572], [-9.642, -1.518, 11.572], [-4.383, 4.988, 11.572], [-0.877, 2.386, 11.572], [-6.136, 2.82, 11.572], [-2.63, 0.217, 11.572], [-7.889, 0.651, 11.572], [-13.148, -2.386, 9.974], [-0.877, 5.856, 9.974], [-11.395, -0.217, 9.974], [-6.136, -0.651, 9.974], [-2.63, 3.687, 9.974], [-7.889, 4.121, 9.974], [-4.383, 1.518, 9.974], [-9.642, 1.952, 9.974], [-10.519, -2.603, 9.192], [-12.272, 2.169, 9.192], [-8.766, -0.434, 9.192], [-3.506, -0.868, 9.192], [-14.025, 0.0, 9.192], [-5.259, 3.904, 9.192], [-1.753, 1.301, 9.192], [-7.012, 1.735, 9.192], [-12.272, -1.301, 7.637], [0.0, 6.941, 7.637], [-10.519, 0.868, 7.637], [-5.259, 0.434, 7.637], [-1.753, 4.772, 7.637], [-7.012, 5.205, 7.637], [-3.506, 2.603, 7.637], [-8.766, 3.036, 7.637], [-9.642, -1.518, 7.0], [-11.395, 3.253, 7.0], [-7.889, 0.651, 7.0], [-2.63, 0.217, 7.0], [-13.148, 1.084, 7.0], [-4.383, 4.988, 7.0], [-0.877, 2.386, 7.0], [-6.136, 2.82, 7.0]]}, "structure_after_dft": {"cell_A": [[0.0, 6.941, 0.0], [-14.025, -3.47, 0.0], [0.0, 0.0, 31.883]], "symbols": ["In", "In", "Se", "Se", "In", "In", "Se", "Se", "In", "In", "Se", "Se", "In", "In", "Se", "Se", "In", "In", "Se", "Se", "In", "In", "Se", "Se", "In", "In", "Se", "Se", "Os", "Os", "Os", "Os", "Os", "Os", "Os", "Os", "Os", "Os", "Os", "Os", "Os", "Os", "Os", "Os", "Os", "Os", "Os", "Os", "Os", "Os", "Os", "Os", "Os", "Os", "Os", "Os", "Os", "Os", "Os", "Os", "Os", "Os", "Os", "Os", "Os", "Os", "Os", "Os", "Os", "Os", "Os", "Os", "Os", "Os", "Os", "Os", "Os", "Os", "Os", "Os", "Os", "Os", "Os", "Os", "Os", "Os", "Os", "Os", "Os", "Os", "Os", "Os", "Os", "Os", "Os", "Os", "Os", "Os", "Os", "Os", "Os", "Os", "Os", "Os", "Os", "Os", "Os", "Os"], "positions_A": [[-23.64, 2.171, 23.374], [-24.55, 2.625, 20.788], [-23.326, 4.603, 24.292], [-24.632, 4.91, 19.508], [-19.49, 1.998, 22.466], [-19.985, 1.874, 19.604], [-19.681, 4.372, 23.664], [-19.312, 4.545, 19.413], [-21.687, 5.665, 22.418], [-21.896, 5.65, 19.517], [-21.454, 7.844, 23.936], [-23.007, 8.443, 18.604], [-15.409, 2.253, 23.893], [-15.448, 1.753, 21.116], [-15.657, 4.574, 25.134], [-15.786, 4.748, 18.42], [-17.311, 5.545, 23.273], [-17.081, 3.992, 20.887], [-17.769, 7.912, 24.282], [-17.51, 7.886, 18.718], [-11.585, 2.266, 23.637], [-12.626, 2.777, 21.017], [-11.395, 4.56, 24.981], [-12.552, 5.103, 19.462], [-13.539, 5.648, 23.846], [-14.558, 5.997, 21.186], [-13.407, 7.984, 25.156], [-13.887, 8.445, 18.598], [-1.745, 4.771, 17.019], [-3.474, 2.594, 17.015], [-0.036, -0.009, 17.027], [-8.709, 3.016, 17.05], [-5.299, 0.498, 16.999], [-10.519, 0.93, 17.033], [-7.01, -1.724, 17.091], [-12.256, -1.374, 17.026], [-13.129, 1.057, 16.273], [-0.858, 2.384, 16.265], [-11.405, 3.246, 16.275], [-6.137, 2.844, 16.288], [-2.647, 0.208, 16.267], [-7.891, 0.658, 16.288], [-4.386, 5.002, 16.327], [-9.654, -1.486, 16.298], [-0.877, 5.856, 14.762], [-2.63, 3.687, 14.762], [-13.148, -2.386, 14.762], [-7.889, 4.121, 14.762], [-4.383, 1.518, 14.762], [-9.642, 1.952, 14.762], [-6.136, -0.651, 14.762], [-11.395, -0.217, 14.762], [-12.272, 2.169, 13.994], [-14.025, 0.0, 13.994], [-10.519, -2.603, 13.994], [-5.259, 3.904, 13.994], [-1.753, 1.301, 13.994], [-7.012, 1.735, 13.994], [-3.506, -0.868, 13.994], [-8.766, -0.434, 13.994], [0.0, 6.941, 12.406], [-1.753, 4.772, 12.406], [-12.272, -1.301, 12.406], [-7.012, 5.205, 12.406], [-3.506, 2.603, 12.406], [-8.766, 3.036, 12.406], [-5.259, 0.434, 12.406], [-10.519, 0.868, 12.406], [-11.395, 3.253, 11.635], [-13.148, 1.084, 11.635], [-9.642, -1.518, 11.635], [-4.383, 4.988, 11.635], [-0.877, 2.386, 11.635], [-6.136, 2.82, 11.635], [-2.63, 0.217, 11.635], [-7.889, 0.651, 11.635], [-13.148, -2.386, 10.051], [-0.877, 5.856, 10.051], [-11.395, -0.217, 10.051], [-6.136, -0.651, 10.051], [-2.63, 3.687, 10.051], [-7.889, 4.121, 10.051], [-4.383, 1.518, 10.051], [-9.642, 1.952, 10.051], [-10.519, -2.603, 9.281], [-12.272, 2.169, 9.281], [-8.766, -0.434, 9.281], [-3.506, -0.868, 9.281], [-14.025, 0.0, 9.281], [-5.259, 3.904, 9.281], [-1.753, 1.301, 9.281], [-7.012, 1.735, 9.281], [-12.272, -1.301, 7.719], [0.0, 6.941, 7.719], [-10.519, 0.868, 7.719], [-5.259, 0.434, 7.719], [-1.753, 4.772, 7.719], [-7.012, 5.205, 7.719], [-3.506, 2.603, 7.719], [-8.766, 3.036, 7.719], [-9.642, -1.518, 7.084], [-11.395, 3.253, 7.084], [-7.889, 0.651, 7.084], [-2.63, 0.217, 7.084], [-13.148, 1.084, 7.084], [-4.383, 4.988, 7.084], [-0.877, 2.386, 7.084], [-6.136, 2.82, 7.084]]}}], "notes_on_the_results": {"notes": ["in the first cell, the atoms of the sheet's lowest plane lie from 1.37 to 2.48 Å over the contact's top plane, and the barriers are means over places that differ by up to 0.39 eV", "in the second cell, the atoms of the sheet's lowest plane lie from 1.39 to 2.48 Å over the contact's top plane, and the barriers are means over places that differ by up to 0.35 eV", "a bond in the sheet has changed by over 10%, so the barriers only say where the free sheet's edges would lie"]}, "run_times": ["starting structure from the learned potential PET-MAD, 2 runs (92 to 108 atoms): 99 to 120 s each on 16 vCPUs (AMD EPYC).", "r²SCAN+rVV10 relaxation in our DFT code, 3 runs (92 atoms): 2,194 to 5,093 s each on 16 vCPUs (AMD EPYC).", "r²SCAN+rVV10 single point in our DFT code, 2 runs (92 to 108 atoms): 181 to 220 s each on 60 vCPUs (AMD EPYC).", "r²SCAN+rVV10 single points on the whole and its two parts in our DFT code (92 atoms): 389 s on 16 vCPUs (AMD EPYC).", "r²SCAN+rVV10 relaxation in our DFT code, 3 runs (108 atoms): 942 to 4,647 s each on 60 vCPUs (AMD EPYC).", "r²SCAN+rVV10 single points on the whole and its two parts in our DFT code (108 atoms): 273 s on 60 vCPUs (Intel Xeon)."]}